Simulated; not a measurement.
{"formula": "Ag5Au2Zn", "space_group": "Pbam", "property": "electric field gradients and quadrupole couplings", "method": {"name": "r²SCAN", "program": "dft", "known_error": "These runs use's own PAW data, which differ from the ground state's."}, "notes": ["The gradients are for atoms at rest. Vzz is the tensor's principal value of largest size. A coupling is the size of eQVzz/h, for the isotope's tabulated quadrupole moment Q (Stone, IAEA, INDC(NDS)-0833, 2021). A site's number counts its element's sites in the structure's order.", "Spin–orbit coupling is left out, which can move the gradients at and beside Au. In our tests it moved some heavy elements' by next to nothing, and Bi's in Bi₂Se₃ by over half."], "caution": "Some of these results are doubtful; see the notes after them.", "values": {"sites": {"Ag1": {"Vzz_1e21_V_per_m2": 3.25, "asymmetry": 0.61}, "Ag2": {"Vzz_1e21_V_per_m2": 2.42, "asymmetry": 0.27}, "Ag3": {"Vzz_1e21_V_per_m2": 2.88, "asymmetry": 0.49}, "Au": {"Vzz_1e21_V_per_m2": -4.31, "asymmetry": 0.02, "Vzz_axis": "at 89° to its shortest bond (to Zn)", "isotope": "197Au", "quadrupole_coupling_size_MHz": 57.0, "highest_NQR_line_MHz": 28.5}, "Zn": {"Vzz_1e21_V_per_m2": 1.91, "asymmetry": 0.1, "isotope": "67Zn", "quadrupole_coupling_size_MHz": 5.64, "highest_NQR_line_MHz": 1.69}}}, "structure": {"cell": {"a": 5.779, "b": 11.534, "c": 4.058}, "sites": [["Ag", "2a", 0, 0, 0], ["Ag", "4g", 0.0207, 0.2531, 0], ["Ag", "4h", 0.2321, 0.8722, 0.5], ["Au", "4h", 0.2272, 0.618, 0.5], ["Zn", "2c", 0, 0.5, 0]], "relaxed_in": "r²SCAN", "starting_structure": "a calculated one from the Alexandria database"}, "ground_state": {"method": "r²SCAN", "program": "dft", "energy_above_hull_meV_per_atom": 17, "magnetic_order": "none"}, "notes_on_the_results": {"notes": ["Among the atoms of Au, Vzz lies along 2 different directions.", "By Löwdin's projections in the DFT code, Au's d orbitals hold 9.80 electrons, and dxy + dx²−y² − (dxz + dyz)/2 − dz² is 0.00, with z along the axis of Vzz. These counts move charge from anions to cations, so they compare only between sites with like neighbours, and to about 0.03 electron. A positive imbalance makes Vzz more positive, but uneven p orbitals, which aren't counted, often outweigh it.", "The gradient at Au is less sure than the known error says. Those of linear gold(I) were 11 to 38% too small, and those of square-planar gold(III) up to 1.9 mm/s off, most of all where the measured one is near zero.", "At Ag1, Ag2, Ag3 and Zn, a coarser mesh of k-points may change the gradient by up to a quarter, or by 0.04 × 10²¹ V/m² where it is small."]}, "run_times": {"this_property": ["r²SCAN single point with electric field gradients (16 atoms, 704 k-points): 1.9 min on 4 vCPUs (Intel Xeon).", "r²SCAN single point with electric field gradients on a coarser k-mesh as a check (16 atoms, 324 k-points): 95 s on 4 vCPUs (Intel Xeon).", "r²SCAN single point (16 atoms, 324 k-points): 36 s on 16 vCPUs (Intel Xeon).", "Together these used 24 vCPU-minutes."]}}